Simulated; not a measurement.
{"formula": "Ti2RhPd", "space_group": "P4/mmm", "property": "magnetic ground state among collinear orders", "method": {"name": "r²SCAN", "program": "dft", "known_error": "On metals with no moment on V to Ni or in an f shell in our tests, it told rightly whether a magnet has a net moment or is an antiferromagnet in 4 of 7, gave moments to 7 of 18 that have no magnetic order, and made weak magnets' moments several times too large. Its competing phases and elements may have used any of our builds. Put on one zero, their energies agreed within 0.13 meV per atom in nine of ten, but about one magnetic run in fifty ended in another state."}, "notes": ["The moments are spins alone, and a site's is that within a sphere whose radius is about 0.4 of its atom's shortest bond.", "r²SCAN can give a metal moments that are too large, or that the real one lacks, and can choose the wrong order."], "caution": "Some of these results are doubtful; see the notes after them.", "values": {"magnetic_order": "antiferromagnetic", "kind_of_order_is_decided_in_this_method": true, "net_moment_μB_per_formula_unit": 0.0, "site_moments_μB": {"Ti": [0.48, -0.48]}, "list_of_orders": [{"order": "the ground state's order (spins opposed in none of the Ti–Ti pairs at 2.87 Å, all at 3.50 Å and all at 3.85 Å)", "energy_meV_per_magnetic_atom": -10.8}, {"order": "spins opposed in none of the Ti–Ti pairs at 2.87 Å, all at 3.50 Å and none at 3.85 Å", "energy_meV_per_magnetic_atom": -7.5}, {"order": "spins opposed in none of the Ti–Ti pairs at 2.87 Å, none at 3.50 Å and all at 3.85 Å", "energy_meV_per_magnetic_atom": -3.0}, {"order": "parallel spins", "energy_meV_per_magnetic_atom": 0}]}, "structure": {"cell": {"a": 2.872, "c": 7.332}, "sites": [["Ti", "2g", 0, 0, 0.238], ["Rh", "1c", 0.5, 0.5, 0], ["Pd", "1d", 0.5, 0.5, 0.5]], "relaxed_in": "r²SCAN", "starting_structure": "a calculated one from the Alexandria database"}, "ground_state": {"method": "r²SCAN", "program": "dft", "energy_above_hull_meV_per_atom": 30}, "notes_on_the_results": {"notes": ["By their coarse meshes of k-points, the list's energies can be several meV off.", "Spins are parallel out to 2.87 Å, and opposed in all of the Ti–Ti pairs at 3.49 Å and in all at 3.84 Å. The spins form alternating (001) layers, 3.5 to 3.8 Å apart.", "This is the lowest state found from 13 collinear starts. The list's distances and energies, per Ti, are from rougher runs with fewer k-points, on the structure relaxed from parallel spins. With the two compared states relaxed and with the full k-points, this state lies 11.5 meV per Ti below parallel spins. The list leaves out further states, from +11.9 up."]}}